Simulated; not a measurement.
{"formula": "GaAl2SnSe6", "space_group": "C2/c", "property": "band gap", "method": {"name": "HSE06, without phonons or spin–orbit coupling, but for the values that name the coupling", "program": "dft", "known_error": "We have no test on such magnets, and in our tests on 44 magnetic insulators of 3d metals HSE06 missed the measured gap by 0.7 eV on average."}, "notes": ["Whether the gap is direct is judged in the zone of the magnetic cell, which is twice as large as the crystal's primitive cell and folds its bands.", "That is with the moments along c, and is only an estimate, since a magnet's band edges may be other states in the two methods.", "The remaining notes are on the crystal's structure and ground state.", "r²SCAN+rVV10 can choose the wrong magnetic order, or give one to a crystal that really has none."], "caution": "The crystal's structure or ground state is in some doubt; see the notes after the results.", "values": {"band_gap_eV": 0.46, "gap_type": "indirect", "least_direct_gap_eV": 0.62, "band_gap_with_spin_orbit_eV": 0.45, "sizes_of_the_largest_moments_within_atomic_spheres_μB": {"Sn": 0.17, "Se": 0.13}}, "structure": {"cell": {"a": 13.366, "b": 12.889, "c": 6.815, "beta": 111.76}, "sites": [["Ga", "4e", 0, 0.179, 0.25], ["Al", "8f", 0.074, 0.4117, 0.6258], ["Sn", "4e", 0, 0.9144, 0.25], ["Se", "8f", 0.1231, 0.426, 1.0088], ["Se", "8f", 0.1282, 0.2459, 0.5767], ["Se", "8f", 0.1285, 0.0674, 0.1747]], "relaxed_in": "r²SCAN+rVV10", "starting_structure": "a calculated one from the Alexandria database"}, "ground_state": {"method": "r²SCAN+rVV10", "program": "dft", "energy_above_hull_meV_per_atom": 105, "band_gap_eV": 0.15, "band_gap_with_spin_orbit_eV": 0.15, "magnetic_order": "antiferromagnetic"}, "notes_on_the_results": {"notes": ["The gap with spin–orbit coupling is HSE06's, less the 0.01 eV that the coupling takes from the gap in r²SCAN+rVV10 on this structure.", "The coupling changes the ground state's gap by at most a third, and on average narrows its direct gaps by under a third of the least one, so the bands are taken not to be inverted by it.", "The remaining notes are on the crystal's structure and ground state.", "A non-collinear magnetic order, of which none was calculated, is likely to be lower.", "In its magnetic order, a distortion strains the crystal by up to 0.3% and shifts atoms by up to 0.02 Å, which is averaged out in the structure that is given.", "The ground state's band edges weren't searched for again with spin–orbit coupling, so its gap with that may be too wide."]}, "run_times": {"this_property": ["HSE06 single point with band energies, 2 runs (40 atoms, 6 k-points, spin-polarised): 76 s (bands at 3 k-points) and 1.7 min (bands at 7 k-points) on 32 vCPUs (AMD EPYC)."]}}